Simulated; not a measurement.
{"formula": "SrPd3Al2", "space_group": "P6/mmm", "property": "surface energy and work function", "of": {"face": "(0 0 0 1)", "termination": "half a plane of SrAl2, with 3 Pd at 1.96 Å beneath it as cut"}, "method": {"name": "r²SCAN on a slab", "program": "dft"}, "notes": ["The cut leaves half of one plane on each side, and a face that ends in a whole plane can have very different values.", "The cut breaks 21.2 Pd–Al (2.56 Å), 21.2 Sr–Pd (3.46 Å), 10.6 Sr–Al (3.30 Å) and 3.5 Sr–Sr (3.92 Å) bonds per nm², for the two new faces together.", "The slab is bare and stoichiometric. A learned potential (PET-OMat) chose its cut and starting positions, from which r²SCAN relaxed it, with its middle held."], "caution": "Some of these results are doubtful; see the notes after them.", "structure": {"cell": {"a": 5.712, "c": 3.919}, "sites": [["Sr", "1a", 0, 0, 0], ["Pd", "3g", 0.5, 0, 0.5], ["Al", "2c", "1/3", "2/3", 0]], "relaxed_in": "r²SCAN", "starting_structure": "a calculated one from the Open Quantum Materials Database", "slab": {"atoms": 48, "thickness_A": 15.7, "surface_cell": {"a": 5.71, "b": 9.89, "gamma": 90.0}}}, "values": {"surface_energy_J_per_m2": null, "work_function_eV": null}, "ground_state": {"method": "r²SCAN", "program": "dft", "energy_above_hull_meV_per_atom": 0, "magnetic_order": "none"}, "notes_on_the_results": {"notes": ["More than 3.5 Å below the face, neighbouring atoms move 0.5 Å against each other as the slab relaxes, so it may no longer be a piece of this crystal. So its figures are unreliable, and none is given as a value."], "on_the_method": {"known_error": "None applies, since it gives no value."}}, "run_times": {"this_property": ["The learned potential PET-OMat, first guess at the structure, which DFT may not use (6 atoms): 8 s on 4 vCPUs (Intel Xeon).", "The learned potential PET-OMat, screening and relaxations of candidate slabs, 4 runs (at most 112 atoms): from 32 s (1 face) to 3.2 min (11 faces) on 16 vCPUs, summing to 5.1 min.", "r²SCAN relaxation in a fixed cell, 7 runs (cell with vacuum): from 38 s (24 atoms, 49 k-points, 4 steps) to 3.2 min (60 atoms, 21 k-points, 4 steps) on 16 vCPUs (Intel Xeon), summing to 11 min.", "r²SCAN single point, 11 runs: from 18 s (24 atoms, 100 k-points, cell with vacuum) to 3.7 min (60 atoms, 48 k-points, cell with vacuum) on 16 vCPUs (Intel Xeon), summing to 15 min.", "r²SCAN single point, 3 runs (6 atoms): from 14 s (1,700 k-points) to 61 s (2,200 k-points) on 4 vCPUs (Intel Xeon), summing to 2.2 min.", "Together these used 8.4 vCPU-hours.", "These runs were for 7 cuts of its faces together."]}}